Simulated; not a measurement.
{"formula": "KCaH3", "space_group": "Pnma", "property": "relaxed structure and formation energy", "method": {"name": "r²SCAN", "program": "dft", "known_error": "On compounds other than oxides and halides in our tests, it missed measured formation enthalpies by 0.06 eV per atom and volumes by 1.6% on average. Its competing phases and elements may have used any of our builds. Put on one zero, their energies agreed within 0.13 meV per atom in nine of ten, but about one magnetic run in fifty ended in another state."}, "notes": ["A learned potential took the relaxation's first steps, and DFT finished it. No distortion of lower symmetry was looked for, except any that an order of spins or orbitals brings, so the crystal may be unstable against one.", "The hull is built from a list of measured and predicted phases of these elements, in the same method. Most of those were relaxed by a learned potential and then loosely by DFT, which in a few left the potential's cell as it was.", "The formation energy leaves out zero-point energy, which matters with so much hydrogen.", "A label such as H1 counts that element's sites, in the structure's order.", "The formation energy is relative to bcc K, fcc Ca and H₂ molecules.", "The relaxed crystal is itself among the listed phases, one from the Materials Project.", "The gap in r²SCAN is typically 20 to 30% too narrow, by our tests."], "values": {"formation_energy_eV_per_atom": -0.486, "energy_above_hull_meV_per_atom": 34, "cohesive_energy_eV_per_atom": 2.47, "band_gap_eV": 3.82, "gap_is_direct": true, "least_direct_gap_eV": 3.82, "density_g_per_cm3": 1.56, "volume_Å3_per_atom": 17.53, "magnetic_order": "none", "dimensions_of_bonding": 3, "is_polar": false, "nearest_neighbours_Å": {"Ca–H": 2.25, "K–H": 2.82}, "neighbours": {"K": "9 H at 2.82 to 3.33 Å", "Ca": "6 H at 2.25 Å [CaH₆ octahedron]", "H1": "2 Ca at 2.25 Å (162° apart) and 3 K (1 at 2.82, 1 at 3.00 and 1 at 3.33 Å)", "H2": "2 Ca at 2.25 Å (162° apart) and 3 K (1 at 2.83, 1 at 3.09 and 1 at 3.14 Å)"}, "shortest_distances_of_other_pairs_Å": {"K–Ca": 3.77}, "lowest_mixture_of_other_formulas": [{"formula": "CaH2", "space_group": "Pnma", "share_of_atoms": 0.6, "formation_energy_eV_per_atom": -0.673, "structure_is_from": "the Materials Project"}, {"formula": "KH", "space_group": "Fm-3m", "share_of_atoms": 0.4, "formation_energy_eV_per_atom": -0.292, "structure_is_from": "the Materials Project"}], "energy_above_that_mixture_meV_per_atom": 34}, "structure": {"cell": {"a": 6.282, "b": 8.884, "c": 6.283}, "sites": [["K", "4c", 0.0151, 0.25, 0.4969], ["Ca", "4a", 0, 0, 0], ["H", "4c", 0.4883, 0.25, 0.5548], ["H", "8d", 0.2231, 0.5287, 0.723]], "relaxed_in": "r²SCAN", "before_relaxation": {"source": "a calculated one from the Materials Project", "space_group": "Pnma", "cell": {"a": 6.323, "b": 8.933, "c": 6.312}, "sites": [["K", "4c", 0.0164, 0.25, 0.4966], ["Ca", "4a", 0, 0, 0], ["H", "4c", 0.486, 0.25, 0.5563], ["H", "8d", 0.2219, 0.5296, 0.7217]]}}, "notes_on_the_results": {"notes": ["Through its 6 H, Ca shares corners with 6 Ca (Ca–H–Ca 162°). That count leaves out K.", "Another structure of this formula, one built by analogy in space group Pm-3m, lies 3 meV per atom above the crystal, which counts as a tie, and has nearly the same volume.", "No moments survive from a start with parallel spins.", "The band gap is direct, at Γ."]}, "run_times": {"relaxation_and_ground_state": ["r²SCAN single point, 2 runs (20 atoms): 10 s (36 k-points, spin-polarised) and 16 s (120 k-points) on 4 vCPUs.", "r²SCAN relaxation (20 atoms, 36 k-points, 4 steps): 5 s on 16 vCPUs (Intel Xeon).", "r²SCAN single point with band energies (20 atoms, 36 k-points, bands at 66 k-points): 8 s on 16 vCPUs (AMD EPYC).", "r²SCAN single point with band energies (20 atoms, 36 k-points, bands at 15 k-points): 12 s on 4 vCPUs (Intel Xeon).", "Together these used 6.0 vCPU-minutes."]}}